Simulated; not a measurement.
{"formula": "SrCaCoF7", "space_group": "Pnma", "property": "surface energy and band edges", "of": {"face": "(1 0 0)", "termination": "F, with CaF4 at 1.20 Å beneath it as cut"}, "method": {"name": "r²SCAN+U (U = 2.3 eV on Co) on a slab, with HSE06 for the band edges that are marked so", "program": "dft", "known_error": "Magnets with a gap are untested, and on ten faces of other crystals ionisation energies were on average 0.8 eV too low in r²SCAN and 0.4 eV off in HSE06, and up to 1.7 and 1.1 too low. No slab in those tests had a U."}, "notes": ["The slab was started in the crystal's magnetic order, and no other was tried at the face.", "The band edges are the crystal's own, and leave out the face's states in the gap.", "The moments are sizes, for each element's outermost atoms, however deep those lie. Each is within a sphere whose radius is about 0.4 of its atom's shortest bond, so a change in that bond at the face changes the value by that alone.", "The cut isn't flat, but goes round some atoms.", "The cut breaks 5.6 Ca–F (2.26 to 2.32 Å) and 5.6 Sr–F (2.47 to 2.50 Å) bonds per nm², for the two new faces together.", "In the slab's middle, the orbitals that have a U started from the crystal's own filling. Near its faces they went on from a thinner slab's, which had started from that too. The free atoms were slightly shaken. The outer ions' other fillings weren't searched, and one may lie lower.", "The slab is bare and stoichiometric. A learned potential (PET-OMat) chose its cut and starting positions, from which r²SCAN+U relaxed it, with its middle held. A reconstruction may have been missed.", "The remaining notes are on the crystal's structure and ground state.", "In our tests on five chlorides and bromides, the gap in r²SCAN with a U was up to 1.5 eV too narrow. We have tested no fluoride, whose gap may be several eV too narrow.", "r²SCAN+U can choose the wrong magnetic order, or give one to a crystal that really has none."], "caution": "Some of these results are doubtful; see the notes after them.", "structure": {"cell": {"a": 7.923, "b": 7.282, "c": 9.875}, "sites": [["Sr", "4c", 0.1931, 0.25, 0.1099], ["Ca", "4c", 0.3789, 0.25, 0.7552], ["Co", "4c", 0.1795, 0.25, 0.4448], ["F", "4c", 0.1242, 0.25, 0.8625], ["F", "4c", 0.384, 0.25, 0.3566], ["F", "4c", 0.4638, 0.25, 0.9796], ["F", "8d", 0.1082, 0.0627, 0.3147], ["F", "8d", 0.2401, 0.5758, 0.0791]], "relaxed_in": "r²SCAN+U (U = 2.3 eV on Co)", "starting_structure": "a guess, made by putting other elements into another crystal's structure, and relaxing or resizing it with learned potentials", "slab": {"atoms": 120, "thickness_A": 23.8, "surface_cell": {"a": 7.28, "b": 9.87, "gamma": 90.0}}}, "values": {"surface_energy_J_per_m2": 0.57, "ionisation_energy_eV": 8.66, "electron_affinity_eV": 5.92, "ionisation_energy_hse06_eV": 9.75, "electron_affinity_hse06_eV": 5.41, "gap_at_face_eV": 2.11, "filled_surface_states_above_valence_top_eV": 0.52, "empty_surface_states_below_conduction_bottom_eV": 0.11, "tensile_surface_stress_averaged_over_directions_N_per_m": 0.4, "outer_atoms_move_out_from_slab_middle_A": {"F": 0.18}, "moment_within_spheres_of_topmost_atoms_μB": {"Co": 3.0}, "their_moment_within_spheres_in_the_crystal_μB": {"Co": 3.12}}, "ground_state": {"method": "r²SCAN+U", "program": "dft", "energy_above_hull_meV_per_atom": 5, "magnetic_order": "antiferromagnetic"}, "notes_on_the_results": {"notes": ["In HSE06 the crystal and the slab may have their open shells in different states, so its band edges are less sure.", "The surface stress isn't converged with thickness: a thinner slab gives 0.6 N/m.", "Another cut of this face gives 0.61 J/m²."]}, "run_times": {"this_property": ["The learned potential PET-OMat, first guess at the structure, which DFT may not use (40 atoms): 15 s on 4 vCPUs (AMD EPYC).", "The learned potential PET-OMat, screening and relaxations of candidate slabs, 4 runs: from 2.4 min (at most 96 atoms, 1 face) to 16 min (at most 200 atoms, 7 faces) on 16 vCPUs (AMD EPYC), summing to 28 min.", "r²SCAN+U relaxation in a fixed cell, 10 runs (spin-polarised): from 2.3 min (40 atoms, 3×3×3 k-mesh, 5 steps) to 52 min (80 atoms, 9 k-points, cell with vacuum, 19 steps) on 16 vCPUs, summing to 2.2 h.", "r²SCAN+U single point, 13 runs (spin-polarised): from 55 s (40 atoms, 36 k-points) to 12 min (120 atoms, 9 k-points, cell with vacuum) on 16 vCPUs (Intel Xeon), summing to 48 min.", "r²SCAN+U single point with band energies, 4 runs (spin-polarised): from 50 s (40 atoms, 3×3×3 k-mesh, bands at 1 k-point) to 17 min (120 atoms, 9 k-points, bands at 17 k-points, cell with vacuum) on 16 vCPUs, summing to 40 min.", "HSE06 single point with band energies (40 atoms, 3×3×3 k-mesh, bands at 3 k-points, spin-polarised): 4.9 min on 32 vCPUs (Intel Xeon).", "HSE06 single point, with its SCF unconverged, 3 runs (80 atoms, 4 k-points, spin-polarised, cell with vacuum): 19 to 25 min each on 32 vCPUs (Intel Xeon), summing to 66 min.", "HSE06 single point, 2 runs (80 atoms, 4 k-points, spin-polarised, cell with vacuum): 4.6 to 4.7 h each on 32 vCPUs (Intel Xeon).", "HSE06 single point, unfinished (80 atoms, 4 k-points, spin-polarised, cell with vacuum): 5.0 h on 32 vCPUs (Intel Xeon).", "Together these used 562 vCPU-hours.", "These runs were for 4 cuts of its faces together."]}}